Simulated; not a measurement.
{"formula": "TlUOsO6", "space_group": "Imma", "property": "altermagnetism and spin splitting", "method": {"name": "r²SCAN", "program": "dft", "known_error": "Its classing of a given order agreed with a second analysis for all 137 antiferromagnets in our tests, so it is as sure as the calculated order and structure."}, "notes": ["The values leave out spin–orbit coupling.", "The remaining notes are on the crystal's structure and ground state.", "The ground state's band edges weren't searched for again with spin–orbit coupling, so its gap with that may be too wide. The ground state's two gaps alone don't show whether spin–orbit coupling has inverted the bands.", "With spin–orbit coupling a gap in r²SCAN is usually too narrow, unless the bands are inverted, so it needn't be nearer the real one than the gap without.", "The magnetic orders were compared without spin–orbit coupling, which is strong on Os, and can change which is lowest.", "r²SCAN can choose the wrong magnetic order, or give one to a crystal that really has none."], "caution": "The crystal's structure or ground state is in some doubt; see the notes after the results.", "structure": {"cell": {"a": 7.283, "b": 7.848, "c": 10.587}, "sites": [["Tl", "4e", 0, 0.25, 0.5571], ["U", "4a", 0, 0, 0], ["Os", "4c", 0.25, 0.25, 0.25], ["O", "4e", 0, 0.25, 0.2956], ["O", "4e", 0, 0.25, 0.9277], ["O", "16j", 0.207, 0.0761, 0.1221]], "relaxed_in": "r²SCAN", "starting_structure": "a calculated one from the Alexandria database"}, "values": {"is_altermagnet": false, "largest_spin_moment_within_a_sphere_μB": 1.01, "best_other_order_less_best_altermagnet_meV_per_magnetic_atom": -1.3}, "ground_state": {"method": "r²SCAN", "program": "dft", "energy_above_hull_meV_per_atom": 34, "magnetic_order": "antiferromagnetic"}, "notes_on_the_results": {"notes": ["In the calculated order, spins are opposed in all of the Os–Os pairs at 3.64 Å. The real crystal's pattern can be another.", "It isn't an altermagnet, since a translation takes one spin's atoms to the other's, which makes the two spins' bands the same at every k-point. Of the orders that were searched, the best altermagnet lies 1.3 meV per Os higher. That compares the best order of each sort on the structure and k-points of the search's rougher runs, and so leaves out what each gains by relaxing.", "The remaining notes are on the crystal's structure and ground state.", "The crystal's relaxation moved far from the starting structure.", "In its magnetic order, a distortion shifts atoms by up to 0.02 Å, which is averaged out in the structure that is given.", "Without a U, the gap in r²SCAN of a compound with moments on an open d shell can be several times too narrow."]}}